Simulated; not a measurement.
{"formula": "Ce3Si2S8Br", "space_group": "C2/c", "property": "electric field gradients and quadrupole couplings", "method": {"name": "r²SCAN", "program": "dft", "known_error": "In our tests on 74 crystals, none a known magnet or with a U, 83 quadrupole couplings lay typically 10% from the measured ones, but small ones can be far off, and in four salts with nearly degenerate d orbitals Fe's Mössbauer splittings were mostly 1.6 to 3 times too large."}, "notes": ["The gradients are for atoms at rest. Vzz is the tensor's principal value of largest size. A coupling is the size of eQVzz/h, for the isotope's tabulated quadrupole moment Q (Stone, IAEA, INDC(NDS)-0833, 2021). A site's number counts its element's sites in the structure's order.", "Spin–orbit coupling is left out, which can move the gradients at and beside Ce. In our tests it moved some heavy elements' by next to nothing, and Bi's in Bi₂Se₃ by over half.", "The remaining notes are on the crystal's structure and ground state.", "r²SCAN leaves the 4f electron of trivalent Ce at the Fermi level, which can make an insulator a metal. A partly filled 4f shell has several states in r²SCAN, and a calculation can end in one that is up to 0.1 eV per atom above the lowest.", "r²SCAN can choose the wrong magnetic order, or give one to a crystal that really has none."], "caution": "Some of these results are doubtful; see the notes after them.", "structure": {"cell": {"a": 15.817, "b": 7.783, "c": 11.015, "beta": 97.07}, "sites": [["Ce", "4e", 0, 0.1093, 0.25], ["Ce", "8f", 0.1953, 0.3778, 0.6845], ["Si", "8f", 0.1603, 0.0334, 0.0307], ["S", "8f", 0.067, 0.1549, 0.5506], ["S", "8f", 0.1457, 0.2473, 0.1434], ["S", "8f", 0.1489, 0.0924, 0.8421], ["S", "8f", 0.2167, 0.4288, 0.4151], ["Br", "4e", 0, 0.5055, 0.25]], "relaxed_in": "r²SCAN", "starting_structure": "a measured one from the Crystallography Open Database"}, "values": {"sites": {"Ce1": {"Vzz_1e21_V_per_m2": null}, "Ce2": {"Vzz_1e21_V_per_m2": null}, "Si": {"Vzz_1e21_V_per_m2": -0.89, "asymmetry": 0.2}, "S1": {"Vzz_1e21_V_per_m2": 8.93, "asymmetry": 0.23, "isotope": "33S", "quadrupole_coupling_size_MHz": 15.0, "highest_NQR_line_MHz": 7.56}, "S2": {"Vzz_1e21_V_per_m2": 9.26, "asymmetry": 0.14, "isotope": "33S", "quadrupole_coupling_size_MHz": 15.5, "highest_NQR_line_MHz": 7.79}, "S3": {"Vzz_1e21_V_per_m2": 8.81, "asymmetry": 0.12, "isotope": "33S", "quadrupole_coupling_size_MHz": 14.8, "highest_NQR_line_MHz": 7.41}, "S4": {"Vzz_1e21_V_per_m2": 7.76, "asymmetry": 0.41, "isotope": "33S", "quadrupole_coupling_size_MHz": 13.0, "highest_NQR_line_MHz": 6.69}, "Br": {"Vzz_1e21_V_per_m2": -12.9, "asymmetry": 0.28, "Vzz_axis": "at 90° to its shortest bond (to Ce)", "isotope": "79Br", "quadrupole_coupling_size_MHz": 96.6, "highest_NQR_line_MHz": 48.9}}}, "ground_state": {"method": "r²SCAN", "program": "dft", "energy_above_hull_meV_per_atom": 0, "magnetic_order": "ferrimagnetic", "kind_of_order_is_decided_in_this_method": false}, "notes_on_the_results": {"notes": ["In 10²¹ V/m², Vzz comes out as −11.3 (asymmetry 0.93) at Ce1 and −7.82 (asymmetry 0.75) at Ce2. That isn't given as a value, since the f shell may be partly filled, and this calculation can't be relied on for which of its orbitals are filled.", "The gradients are those of the magnetic state, whose order, uneven filling of the orbitals or slight distortion can give a site a gradient or an asymmetry that the structure's symmetry forbids. Where it makes a site's atoms differ, the largest is given. Vzz runs from −7.82 to −7.16 at Ce2. An NQR line leaves out the hyperfine field of that order, which would split it.", "Where the asymmetry is near 1, Vzz's sign and axis say little.", "The remaining notes are on the crystal's structure and ground state.", "The magnetic order is undecided, since the lowest states are too close to rank with confidence.", "Beside the open 4f shell of trivalent Ce, the gap in r²SCAN usually opens at the 4f levels, and one of this size was typically a third of HSE06's in our tests."]}, "run_times": {"this_property": ["r²SCAN single point with electric field gradients, 2 runs (28 atoms, 64 k-points, spin-polarised): 8.3 to 15 min each on 16 vCPUs (AMD EPYC).", "r²SCAN single point with electric field gradients, with its SCF unconverged (28 atoms, 64 k-points, spin-polarised): 9.7 min on 16 vCPUs (AMD EPYC).", "r²SCAN single point (28 atoms, 64 k-points, spin-polarised): 8.8 min on 16 vCPUs (AMD EPYC).", "Together these used 11 vCPU-hours."]}}